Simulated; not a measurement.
{"formula": "Ca2PtZn6", "space_group": "P-3m1", "property": "electric field gradients and quadrupole couplings", "method": {"name": "r²SCAN", "program": "dft", "known_error": "These runs use's own PAW data, which differ from the ground state's."}, "notes": ["The gradients are for atoms at rest. Vzz is the tensor's principal value of largest size. A coupling is the size of eQVzz/h, for the isotope's tabulated quadrupole moment Q (Stone, IAEA, INDC(NDS)-0833, 2021).", "Spin–orbit coupling is left out, which can move the gradients at and beside Pt. In our tests it moved some heavy elements' by next to nothing, and Bi's in Bi₂Se₃ by over half.", "We haven't compared a gradient at Pt with measurement, so the known error doesn't cover it."], "caution": "Some of these results are doubtful; see the notes after them.", "values": {"sites": {"Ca": {"Vzz_1e21_V_per_m2": 0.95, "asymmetry": 0.0, "isotope": "43Ca", "quadrupole_coupling_size_MHz": 0.935, "highest_NQR_line_MHz": 0.2}, "Pt": {"Vzz_1e21_V_per_m2": -0.64, "asymmetry": 0.0, "Vzz_axis": "along c"}, "Zn": {"Vzz_1e21_V_per_m2": -3.48, "asymmetry": 0.76, "isotope": "67Zn", "quadrupole_coupling_size_MHz": 10.3, "highest_NQR_line_MHz": 2.82}}}, "structure": {"cell": {"a": 5.578, "c": 5.973}, "sites": [["Ca", "2d", "1/3", "2/3", 0.1348], ["Pt", "1a", 0, 0, 0], ["Zn", "6i", 0.1747, 0.8253, 0.6645]], "relaxed_in": "r²SCAN", "starting_structure": "a calculated one from the Alexandria database"}, "ground_state": {"method": "r²SCAN", "program": "dft", "energy_above_hull_meV_per_atom": 39, "magnetic_order": "none"}, "notes_on_the_results": {"notes": ["At Pt, a coarser mesh of k-points changes the gradient by 7%.", "By Löwdin's projections in the DFT code, Pt's d orbitals hold 9.28 electrons, and dxy + dx²−y² − (dxz + dyz)/2 − dz² is +0.01, with z along the axis of Vzz. These counts move charge from anions to cations, so they compare only between sites with like neighbours, and to about 0.03 electron. A positive imbalance makes Vzz more positive, but uneven p orbitals, which aren't counted, often outweigh it.", "The gradient at Pt is what is left of large parts that cancel.", "At Ca and Zn, a coarser mesh of k-points may change the gradient by up to a quarter, or by 0.04 × 10²¹ V/m² where it is small."]}, "run_times": {"this_property": ["r²SCAN single point with electric field gradients (9 atoms, 3,150 k-points): 57 s on 4 vCPUs (Intel Xeon).", "r²SCAN single point with electric field gradients on a coarser k-mesh as a check (9 atoms, 1,617 k-points): 29 s on 4 vCPUs (Intel Xeon).", "r²SCAN single point (9 atoms, 675 k-points): 21 s on 4 vCPUs (AMD EPYC).", "Together these used 7.1 vCPU-minutes."]}}